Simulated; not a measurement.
{"formula": "Bi2MgHfO6", "space_group": "P2_1/c", "property": "refractive index and optical absorption", "method": {"name": "r²SCAN by independent particles, moved to HSE06's gap, without excitons, local fields, phonons or spin–orbit coupling", "program": "dft", "known_error": "In our tests on 54 crystals with direct gaps over 1.2 eV, it missed the refractive index measured below the gap by 3% on average, while Abbe numbers were about a quarter too high, and absorption near the edge was often only half the measured."}, "notes": ["If p, d or f levels of Bi form a band edge, spin–orbit coupling mixes them, which can shrink the spread between polarisations.", "The onsets share the error of HSE06's gap. In our tests on 56 compounds of Tl, Pb or Bi, HSE06 without spin–orbit coupling missed the measured gap by 0.5 eV on average, and was usually too wide.", "Coordinates of k are in the reciprocal axes of the conventional cell.", "The remaining notes are on the crystal's structure and ground state.", "With spin–orbit coupling a gap in r²SCAN is usually too narrow, so it needn't be nearer the real one than the gap without."], "caution": "Some of these results are doubtful; see the notes after them.", "values": {"refractive_index_at_long_wavelengths": 2.34, "electronic_permittivity": 5.46, "refractive_index_at_589_nm": 2.42, "refractive_index_at_589_nm_by_polarisation": {"along b": 2.4, "perpendicular to the ab plane": 2.42, "along a": 2.45}, "birefringence_at_long_wavelengths": 0.055, "birefringence_at_589_nm": 0.06, "abbe_number": 21, "onset_of_direct_absorption_at_1_per_μm_eV": 4.16, "onset_above_band_gap_eV": 0.07, "onset_of_direct_absorption_at_10_per_μm_eV": 4.43, "direct_absorption_at_589_nm_per_μm": 0, "efficiency_of_an_ideal_solar_cell_0.5_μm_thick_by_direct_absorption_percent": 0.0}, "structure": {"cell": {"a": 5.535, "b": 5.847, "c": 9.692, "beta": 124.5}, "sites": [["Bi", "4e", 0.241, 0.0409, 0.7506], ["Mg", "2a", 0, 0, 0], ["Hf", "2d", 0.5, 0, 0.5], ["O", "4e", 0.1339, 0.1878, 0.4473], ["O", "4e", 0.2653, 0.6951, 0.4455], ["O", "4e", 0.3642, 0.0343, 0.2507]], "relaxed_in": "r²SCAN", "starting_structure": "a calculated one from the Alexandria database"}, "ground_state": {"method": "r²SCAN", "program": "dft", "energy_above_hull_meV_per_atom": 48, "magnetic_order": "none"}, "notes_on_the_results": {"notes": ["Every transition is moved up by 0.63 eV, which makes the least direct gap 4.14 eV, as in HSE06. The band gap in HSE06 is 4.09 eV, and without phonons nothing is absorbed between the two.", "The transition across r²SCAN's least direct gap, at the zone-boundary point k = (0.5, 0, 0), is allowed: its Kane energy 2|p|²/m is 1.45 eV, as a mean over polarisations.", "Some polarisation reaches 1 per μm at 4.14 eV, and at 4.39 eV all of them do, a spread of 0.25 eV. The first polarisation lies at 61° from a and the last along b, 90° apart.", "Up to 11 eV, the mean ε₂, smoothed by 0.1 eV, has a peak of 9.2 at 5.9 eV.", "Spin–orbit coupling, which is left out, narrows the least direct gap by 0.63 eV, and may move the onsets by as much.", "The remaining notes are on the crystal's structure and ground state.", "Without spin–orbit coupling, a wide gap in r²SCAN of an oxide of Bi is typically within about 10% of the measured edge of absorption."]}, "run_times": {"this_property": ["HSE06 single point with band energies (20 atoms, 24 k-points, bands at 7 k-points): 24 s on 16 vCPUs (AMD EPYC).", "r²SCAN single point with independent-particle optics (20 atoms, 72 k-points, 36-point k-mesh for the optics, 170 bands, k·p interpolation between the k-points): 1.7 min on 4 vCPUs (AMD EPYC).", "r²SCAN single point with independent-particle optics (20 atoms, 72 k-points, 1 k-point for the optics, 44 empty bands): 30 s on 4 vCPUs (AMD EPYC).", "Together these used 15 vCPU-minutes."]}}